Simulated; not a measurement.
{"formula": "YRuH4", "space_group": "P2_1/c", "property": "band gap", "method": {"name": "HSE06, without phonons or spin–orbit coupling", "program": "dft", "known_error": "In our tests HSE06 closed several narrow gaps, of up to 0.3 eV, and an optical one of 0.75 eV. A zero can also be false where the real crystal has a lower symmetry."}, "values": {"band_gap_eV": 0.0}, "structure": {"cell": {"a": 6.184, "b": 4.697, "c": 7.8, "beta": 108.44}, "sites": [["Y", "4e", 0.2376, 0.2468, 0.4344], ["Ru", "4e", 0.3163, 0.7405, 0.7043], ["H", "4e", 0.0978, 0.5144, 0.6513], ["H", "4e", 0.128, 0.0091, 0.6564], ["H", "4e", 0.3223, 0.7479, 0.4557], ["H", "4e", 0.4184, 0.1042, 0.2293]], "relaxed_in": "r²SCAN", "starting_structure": "a guess, made by putting other elements into another crystal's structure, and relaxing or resizing it with learned potentials"}, "ground_state": {"method": "r²SCAN", "program": "dft", "energy_above_hull_meV_per_atom": 0, "band_gap_eV": 0.0, "magnetic_order": "none"}, "run_times": {"this_property": ["HSE06 single point with band energies (24 atoms, 72 k-points, bands at 8 k-points): 70 s on 16 vCPUs (Intel Xeon).", "HSE06 single point (24 atoms, 72 k-points): 38 s on 16 vCPUs (Intel Xeon).", "Together these used 29 vCPU-minutes."]}}